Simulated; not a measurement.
{"material": "CoGa₃ on AlN(0001)", "family": "contacts to nitride semiconductors", "design": {"semiconductor": "AlN", "face": "(0001)", "contact": "CoGa3"}, "name": "CoGa₃ on AlN(0001)", "semiconductor": "AlN", "semiconductor_face": "(0001)", "contact": "CoGa3", "contact_structure": "relaxed from COD 1536084", "contact_space_group": "P4_2/mnm", "spin": "none, so any magnetic order is left out", "terminating_element": null, "segregated_element": null, "method": "Periodic cells of alternating semiconductor and contact, each with two interfaces and its own orientation of the contact, which takes the strain. The learned potential PET-MAD chose each cell's endings and arrangement. Our DFT code then relaxed all but the semiconductor's middle in r²SCAN (PAW, 480 eV). A barrier joins r²SCAN's Fermi level to the bulk's HSE06 band edges through the electrostatic potential in that middle, with spin–orbit coupling in the valence edge. It is the named face's, and the interface energy is the mean of that face's and the opposite one's. The interface energy is against the bulk semiconductor and the strained contact, whose strain energy is the learned potential's, at the chemical potentials given, which are in the middle of any range that is left free, and against the pure element for any added atoms. That with no reservoir has each cell at the potentials that favour it least, of those that the two crystals allow. A relaxation has settled once its forces are under 0.12 eV/Å and the next step promises under 0.03 eV, or once they are under 0.35 eV/Å and two steps have gained under 0.03 eV.", "check_against_measurements": {"summary": "This method failed its comparison with measurements on such contacts. Against published electron barriers of 13 contacts on GaN and AlN, it was 1.16 eV off (root mean square), though studies of n-type and p-type layers differ by more than that among themselves. Within one study, the difference between two contacts was 1.00 eV off, which is worse than the 0.42 eV of predicting none. AlGaN₂, BN, most compounds and interface energies are unchecked. That comparison came before the search was made to favour stoichiometric faces, and a rerun of most of its cases was still worse than predicting none. The calculated gaps of GaN and AlN are 3.15 and 5.61 eV, against a measured 3.43 (Liu et al., MRS Proceedings) and 6.02 (Physical Review B 82, 075208, 2010). So these values are this method's, and aren't known to be a real contact's.", "properties": {}}, "notes": ["with one cell, the barrier is that of the arrangement found, and another search could give a different one", "on this polar face the barrier is rough, as the potential's slope in the semiconductor's middle is followed in a straight line to the face", "every interface is clean and at 0 K; the search lets the outer 3 to 4 Å of each crystal mix, which for a reactive metal can take up most or all of the contact, as that may be only 11 Å thick", "the search is short and can miss the lowest arrangement, and the barriers have no image lowering or band bending", "the k-mesh is shifted to leave out the zone's centre, so states at a band's very edge aren't sampled; a negative barrier means that the Fermi level lies in the band, and its size is rough", "VASP supplied the band edges' small steps from the k-mesh to the true extrema, and the spin–orbit shift", "in choosing the cells, any more or less N than a stoichiometric face has was priced at whichever end of the semiconductor's range of chemical potentials favours it least", "the search could add or remove outer atoms, so the element that meets the contact needn't be the one that usually ends this face"], "electron_barrier_eV": 2.85, "hole_barrier_eV": 2.76, "hse06_band_gap_eV": 5.61, "interface_energy_J_per_m2": 1.82, "interface_energy_with_no_reservoir_J_per_m2": 1.83, "values_are": "means over the cells", "cells_without_a_result": 0, "barrier_standard_error_eV": 0.27, "barrier_standard_error_is": "from the 0.27 eV by which such a contact's cells usually scatter", "chemical_potentials_against_the_elements_eV": {"Al": -1.63, "N": -1.63, "Co": -0.39, "Ga": -0.13}, "cells": [{"contact_face": "(111)", "contact_strains_percent": [6.6, 4.1], "area_angstrom2": 75.2, "formula": "Al81Co16Ga47N81", "electron_barrier_eV": 2.85, "hole_barrier_eV": 2.76, "interface_energy_J_per_m2": 1.82, "rough_electron_barrier_at_the_opposite_face_eV": 2.42, "k_mesh": [4, 4, 1], "largest_force_eV_per_angstrom": 0.03, "relaxation_settled": true, "thickest_mixed_layer_angstrom": 0.0, "contact_atoms": 63, "contact_atoms_over_3.6_angstrom_from_the_semiconductors": 42, "structure_from_the_learned_potential": {"lattice_angstrom": [[9.318, 0.0, 0.0], [-4.659, 8.069, 0.0], [-3.185, 1.303, 36.497]], "species": ["Ga", "Ga", "Ga", "Co", "Co", "Co", "Ga", "Ga", "Ga", "Ga", "Ga", "Ga", "Ga", "Ga", "Ga", "N", "N", "N", "N", "N", "N", "N", "N", "N", "Al", "Al", "Al", "Al", "Al", "Al", "Al", "Al", "Al", "N", "N", "N", "N", "N", "N", "N", "N", "N", "Al", "Al", "Al", "Al", "Al", "Al", "Al", "Al", "Al", "N", "N", "N", "N", "N", "N", "N", "N", "N", "Al", "Al", "Al", "Al", "Al", "Al", "Al", "Al", "Al", "N", "N", "N", "N", "N", "N", "N", "N", "N", "Al", "Al", "Al", "Al", "Al", "Al", "Al", "Al", "Al", "N", "N", "N", "N", "N", "N", "N", "N", "N", "Al", "Al", "Al", "Al", "Al", "Al", "Al", "Al", "Al", "N", "N", "N", "N", "N", "N", "N", "N", "N", "Al", "Al", "Al", "Al", "Al", "Al", "Al", "Al", "Al", "N", "N", "N", "N", "N", "N", "N", "N", "N", "Al", "Al", "Al", "Al", "Al", "Al", "Al", "Al", "Al", "N", "N", "N", "N", "N", "N", "N", "N", "N", "Al", "Al", "Al", "Al", "Al", "Al", "Al", "Al", "Al", "N", "N", "N", "N", "N", "N", "N", "N", "N", "Al", "Al", "Al", "Al", "Al", "Al", "Al", "Al", "Al", "Co", "Co", "Ga", "Co", "Co", "Ga", "Ga", "Ga", "Ga", "Co", "Ga", "Ga", "Ga", "Ga", "Ga", "Ga", "Ga", "Ga", "Co", "Ga", "Ga", "Co", "Co", "Ga", "Ga", "Co", "Ga", "Ga", "Ga", "Ga", "Ga", "Ga", "Ga", "Ga", "Co", "Ga", "Ga", "Co", "Co", "Ga", "Ga", "Co", "Ga", "Ga", "Ga", "Ga", "Ga", "Ga"], "cartesian_positions_angstrom": [[3.097, 2.315, -14.319], [-0.004, 2.3, -14.325], [1.544, 6.765, -14.026], [1.544, 4.348, -13.892], [4.79, 0.832, -13.608], [7.62, 0.828, -13.606], [6.222, 5.168, -12.344], [3.26, 5.076, -12.317], [-0.169, 5.082, -12.314], [0.176, 0.114, -12.285], [2.926, 0.108, -12.284], [4.831, 2.802, -12.226], [7.59, 2.793, -12.22], [1.544, 2.654, -12.178], [6.202, 0.256, -11.944], [3.11, 5.372, -10.33], [-0.004, 5.371, -10.327], [-3.106, 5.378, -10.316], [-4.654, 8.069, -10.288], [-1.559, 8.069, -10.287], [1.552, 2.693, -10.248], [4.666, 2.687, -10.231], [7.758, 2.687, -10.228], [1.552, 8.068, -10.114], [1.553, 4.502, -9.688], [-3.106, 7.163, -9.7], [4.665, 4.492, -9.674], [-1.56, 4.492, -9.672], [-0.009, 1.782, -9.658], [3.115, 1.783, -9.66], [3.138, 7.149, -9.672], [-0.033, 7.149, -9.67], [6.211, 1.822, -9.574], [1.553, 4.488, -7.799], [-3.106, 7.168, -7.8], [4.659, 4.488, -7.785], [-1.553, 4.488, -7.784], [3.106, 1.79, -7.778], [0.0, 1.79, -7.776], [3.116, 7.161, -7.784], [-0.011, 7.161, -7.783], [6.211, 1.799, -7.723], [1.553, 2.692, -7.175], [1.553, 8.056, -7.174], [-3.106, 5.383, -7.171], [-1.559, 8.063, -7.172], [-4.654, 8.063, -7.172], [3.107, 5.377, -7.167], [-0.001, 5.377, -7.167], [-1.545, 2.696, -7.155], [4.65, 2.697, -7.156], [0.001, -0.002, -5.281], [-1.549, 2.692, -5.271], [-3.106, 5.379, -5.281], [3.104, -0.002, -5.281], [1.553, 2.691, -5.284], [0.001, 5.377, -5.279], [6.212, -0.006, -5.281], [4.655, 2.692, -5.271], [3.105, 5.377, -5.279], [3.106, 7.171, -4.676], [6.211, 1.791, -4.679], [4.658, 4.484, -4.672], [-3.106, 7.172, -4.674], [0.002, 1.792, -4.675], [-1.553, 4.484, -4.672], [-0.001, 7.171, -4.676], [3.103, 1.792, -4.675], [1.553, 4.481, -4.674], [3.106, 7.173, -2.781], [6.212, 1.793, -2.781], [4.659, 4.483, -2.781], [-3.106, 7.173, -2.781], [0.0, 1.793, -2.781], [-1.553, 4.483, -2.781], [0.0, 7.173, -2.781], [3.106, 1.793, -2.781], [1.553, 4.483, -2.781], [0.0, 0.0, -2.193], [-1.553, 2.69, -2.193], [-3.106, 5.38, -2.193], [3.106, 0.0, -2.193], [1.553, 2.69, -2.193], [0.0, 5.38, -2.193], [6.212, 0.0, -2.193], [4.659, 2.69, -2.193], [3.106, 5.38, -2.193], [0.0, 0.0, -0.294], [-1.553, 2.69, -0.294], [-3.106, 5.38, -0.294], [3.106, 0.0, -0.294], [1.553, 2.69, -0.294], [0.0, 5.38, -0.294], [6.212, 0.0, -0.294], [4.659, 2.69, -0.294], [3.106, 5.38, -0.294], [3.106, 7.173, 0.294], [6.212, 1.793, 0.294], [4.659, 4.483, 0.294], [-3.106, 7.173, 0.294], [0.0, 1.793, 0.294], [-1.553, 4.483, 0.294], [0.0, 7.173, 0.294], [3.106, 1.793, 0.294], [1.553, 4.483, 0.294], [3.106, 7.173, 2.193], [6.212, 1.793, 2.193], [4.659, 4.483, 2.193], [-3.106, 7.173, 2.193], [0.0, 1.793, 2.193], [-1.553, 4.483, 2.193], [0.0, 7.173, 2.193], [3.106, 1.793, 2.193], [1.553, 4.483, 2.193], [0.0, 0.0, 2.781], [-1.553, 2.69, 2.781], [-3.106, 5.38, 2.781], [3.106, 0.0, 2.781], [1.553, 2.69, 2.781], [0.0, 5.38, 2.781], [6.212, 0.0, 2.781], [4.659, 2.69, 2.781], [3.106, 5.38, 2.781], [-0.009, -0.004, 4.687], [-1.554, 2.684, 4.686], [-3.107, 5.382, 4.692], [3.108, -0.005, 4.687], [1.547, 2.692, 4.69], [0.001, 5.383, 4.692], [6.218, -0.003, 4.692], [4.668, 2.69, 4.683], [3.104, 5.391, 4.683], [3.104, 7.174, 5.297], [6.217, 1.785, 5.274], [4.648, 4.487, 5.254], [-3.115, 7.181, 5.261], [-0.008, 1.783, 5.266], [-1.552, 4.477, 5.254], [0.009, 7.177, 5.272], [3.111, 1.795, 5.236], [1.561, 4.492, 5.259], [3.116, 1.801, 7.127], [4.637, 4.488, 7.157], [-1.552, 4.47, 7.162], [1.571, 4.495, 7.17], [-3.119, 7.191, 7.173], [-0.008, 1.776, 7.181], [6.22, 1.782, 7.196], [0.014, 7.181, 7.196], [3.102, 7.175, 7.238], [1.558, 2.685, 7.669], [6.198, 5.38, 7.68], [3.105, 0.022, 7.7], [4.66, 2.694, 7.709], [0.004, 5.372, 7.713], [7.769, 2.682, 7.762], [3.113, 5.384, 7.804], [4.652, 8.068, 7.815], [6.216, 0.005, 7.833], [1.566, 2.675, 9.557], [6.17, 5.386, 9.558], [3.1, 0.063, 9.603], [4.656, 2.694, 9.616], [0.011, 5.348, 9.622], [-1.534, 2.676, 9.707], [3.107, 5.368, 9.787], [-4.651, 8.067, 9.801], [6.19, 0.012, 9.821], [-1.616, 4.531, 10.199], [-3.037, 7.144, 10.207], [1.528, 4.411, 10.203], [3.104, 1.855, 10.217], [-0.086, 7.139, 10.219], [0.066, 1.825, 10.276], [4.716, 4.437, 10.306], [6.18, 1.862, 10.334], [3.093, 7.17, 10.513], [-1.549, 6.317, 12.249], [6.389, 4.0, 12.424], [-0.61, 3.773, 12.49], [1.506, 2.695, 12.582], [4.296, 2.645, 12.571], [2.996, 0.542, 12.598], [5.377, 6.311, 12.712], [2.976, 4.707, 12.698], [0.695, 6.839, 12.791], [3.059, 7.089, 13.214], [6.48, 1.495, 13.239], [-0.119, 0.967, 13.256], [-1.697, 5.434, 14.328], [5.234, 3.89, 14.43], [0.903, 3.91, 14.539], [3.035, 2.247, 14.586], [1.659, 6.594, 15.261], [4.405, 6.612, 15.27], [7.692, 0.679, 15.426], [-1.636, 3.014, 15.897], [5.327, 1.036, 15.965], [-0.198, 5.088, 16.224], [6.205, 5.087, 16.233], [0.701, 1.088, 16.028], [-1.652, 7.144, 16.42], [3.032, 1.416, 16.796], [1.615, 3.631, 17.032], [4.422, 3.609, 16.976], [7.676, 0.056, 17.716], [5.307, 6.357, 17.928], [0.717, 6.364, 17.912], [-1.641, 4.678, 18.126], [1.604, 0.971, 18.727], [4.445, 0.978, 18.726], [3.031, 3.185, 18.888], [3.013, 5.52, 19.442], [0.641, 3.483, 19.562], [4.438, 7.566, 19.687], [1.595, 7.568, 19.678], [5.398, 3.513, 19.54], [7.671, 1.619, 19.958], [-1.639, 4.043, 20.359], [-3.104, 6.154, 20.688], [-0.182, 6.146, 20.674], [3.029, 2.864, 21.169], [5.406, 0.735, 21.417], [0.635, 0.747, 21.406], [3.02, 7.174, 21.702]]}, "structure_relaxed_in_r2scan": {"lattice_angstrom": [[9.318, 0.0, 0.0], [-4.659, 8.069, 0.0], [-3.199, 1.301, 36.554]], "species": ["Ga", "Ga", "Ga", "Co", "Co", "Co", "Ga", "Ga", "Ga", "Ga", "Ga", "Ga", "Ga", "Ga", "Ga", "N", "N", "N", "N", "N", "N", "N", "N", "N", "Al", "Al", "Al", "Al", "Al", "Al", "Al", "Al", "Al", "N", "N", "N", "N", "N", "N", "N", "N", "N", "Al", "Al", "Al", "Al", "Al", "Al", "Al", "Al", "Al", "N", "N", "N", "N", "N", "N", "N", "N", "N", "Al", "Al", "Al", "Al", "Al", "Al", "Al", "Al", "Al", "N", "N", "N", "N", "N", "N", "N", "N", "N", "Al", "Al", "Al", "Al", "Al", "Al", "Al", "Al", "Al", "N", "N", "N", "N", "N", "N", "N", "N", "N", "Al", "Al", "Al", "Al", "Al", "Al", "Al", "Al", "Al", "N", "N", "N", "N", "N", "N", "N", "N", "N", "Al", "Al", "Al", "Al", "Al", "Al", "Al", "Al", "Al", "N", "N", "N", "N", "N", "N", "N", "N", "N", "Al", "Al", "Al", "Al", "Al", "Al", "Al", "Al", "Al", "N", "N", "N", "N", "N", "N", "N", "N", "N", "Al", "Al", "Al", "Al", "Al", "Al", "Al", "Al", "Al", "N", "N", "N", "N", "N", "N", "N", "N", "N", "Al", "Al", "Al", "Al", "Al", "Al", "Al", "Al", "Al", "Co", "Co", "Ga", "Co", "Co", "Ga", "Ga", "Ga", "Ga", "Co", "Ga", "Ga", "Ga", "Ga", "Ga", "Ga", "Ga", "Ga", "Co", "Ga", "Ga", "Co", "Co", "Ga", "Ga", "Co", "Ga", "Ga", "Ga", "Ga", "Ga", "Ga", "Ga", "Ga", "Co", "Ga", "Ga", "Co", "Co", "Ga", "Ga", "Co", "Ga", "Ga", "Ga", "Ga", "Ga", "Ga"], "cartesian_positions_angstrom": [[3.093, 2.336, -14.298], [-0.03, 2.339, -14.335], [1.558, 6.779, -14.051], [1.542, 4.332, -13.815], [4.767, 0.855, -13.594], [7.657, 0.841, -13.584], [6.266, 5.213, -12.37], [3.214, 5.106, -12.298], [-0.181, 5.161, -12.316], [0.202, 0.054, -12.272], [2.951, -0.01, -12.262], [4.864, 2.804, -12.217], [7.595, 2.79, -12.209], [1.512, 2.624, -12.158], [6.203, 0.238, -11.959], [3.106, 5.376, -10.306], [-0.004, 5.375, -10.298], [-3.105, 5.38, -10.286], [-4.649, 8.07, -10.247], [-1.557, 8.068, -10.238], [1.552, 2.686, -10.227], [4.662, 2.694, -10.211], [7.76, 2.691, -10.201], [1.552, 8.075, -10.106], [1.548, 4.5, -9.692], [-3.104, 7.162, -9.688], [4.668, 4.496, -9.681], [-1.56, 4.495, -9.674], [-0.013, 1.779, -9.65], [3.119, 1.78, -9.658], [3.137, 7.159, -9.674], [-0.028, 7.154, -9.665], [6.21, 1.825, -9.581], [1.554, 4.488, -7.784], [-3.106, 7.168, -7.772], [4.658, 4.489, -7.772], [-1.553, 4.489, -7.767], [3.105, 1.793, -7.759], [0.0, 1.791, -7.755], [3.114, 7.164, -7.768], [-0.007, 7.162, -7.762], [6.21, 1.802, -7.713], [1.553, 2.693, -7.176], [1.553, 8.059, -7.176], [-3.107, 5.383, -7.173], [-1.557, 8.064, -7.174], [-4.654, 8.063, -7.173], [3.107, 5.379, -7.172], [-0.001, 5.377, -7.17], [-1.546, 2.698, -7.16], [4.65, 2.699, -7.16], [0.0, -0.001, -5.272], [-1.55, 2.693, -5.265], [-3.106, 5.379, -5.273], [3.105, -0.0, -5.272], [1.553, 2.692, -5.276], [0.001, 5.378, -5.272], [6.212, -0.004, -5.274], [4.655, 2.694, -5.266], [3.104, 5.378, -5.273], [3.106, 7.172, -4.68], [6.211, 1.792, -4.684], [4.658, 4.485, -4.677], [-3.106, 7.172, -4.68], [0.002, 1.793, -4.68], [-1.553, 4.484, -4.677], [0.0, 7.172, -4.681], [3.104, 1.793, -4.68], [1.553, 4.482, -4.678], [3.106, 7.173, -2.781], [6.212, 1.793, -2.781], [4.659, 4.483, -2.781], [-3.106, 7.173, -2.781], [0.0, 1.793, -2.781], [-1.553, 4.483, -2.781], [0.0, 7.173, -2.781], [3.106, 1.793, -2.781], [1.553, 4.483, -2.781], [0.0, 0.0, -2.193], [-1.553, 2.69, -2.193], [-3.106, 5.38, -2.193], [3.106, 0.0, -2.193], [1.553, 2.69, -2.193], [0.0, 5.38, -2.193], [6.212, 0.0, -2.193], [4.659, 2.69, -2.193], [3.106, 5.38, -2.193], [0.0, 0.0, -0.294], [-1.553, 2.69, -0.294], [-3.106, 5.38, -0.294], [3.106, 0.0, -0.294], [1.553, 2.69, -0.294], [0.0, 5.38, -0.294], [6.212, 0.0, -0.294], [4.659, 2.69, -0.294], [3.106, 5.38, -0.294], [3.106, 7.173, 0.294], [6.212, 1.793, 0.294], [4.659, 4.483, 0.294], [-3.106, 7.173, 0.294], [0.0, 1.793, 0.294], [-1.553, 4.483, 0.294], [0.0, 7.173, 0.294], [3.106, 1.793, 0.294], [1.553, 4.483, 0.294], [3.106, 7.173, 2.193], [6.212, 1.793, 2.193], [4.659, 4.483, 2.193], [-3.106, 7.173, 2.193], [0.0, 1.793, 2.193], [-1.553, 4.483, 2.193], [0.0, 7.173, 2.193], [3.106, 1.793, 2.193], [1.553, 4.483, 2.193], [0.0, 0.0, 2.781], [-1.553, 2.69, 2.781], [-3.106, 5.38, 2.781], [3.106, 0.0, 2.781], [1.553, 2.69, 2.781], [0.0, 5.38, 2.781], [6.212, 0.0, 2.781], [4.659, 2.69, 2.781], [3.106, 5.38, 2.781], [-0.008, -0.002, 4.68], [-1.552, 2.686, 4.678], [-3.106, 5.382, 4.683], [3.11, -0.005, 4.678], [1.547, 2.692, 4.679], [0.002, 5.382, 4.682], [6.219, -0.002, 4.685], [4.67, 2.69, 4.675], [3.106, 5.392, 4.675], [3.106, 7.175, 5.309], [6.22, 1.785, 5.282], [4.649, 4.487, 5.259], [-3.114, 7.181, 5.266], [-0.006, 1.784, 5.277], [-1.55, 4.476, 5.262], [0.012, 7.176, 5.278], [3.111, 1.795, 5.239], [1.563, 4.492, 5.266], [3.115, 1.801, 7.114], [4.639, 4.488, 7.147], [-1.549, 4.471, 7.159], [1.574, 4.494, 7.16], [-3.118, 7.19, 7.163], [-0.006, 1.779, 7.18], [6.224, 1.782, 7.189], [0.017, 7.179, 7.184], [3.106, 7.175, 7.236], [1.562, 2.687, 7.693], [6.198, 5.38, 7.694], [3.107, 0.022, 7.709], [4.66, 2.692, 7.715], [0.011, 5.371, 7.732], [7.771, 2.683, 7.789], [3.114, 5.38, 7.827], [4.659, 8.069, 7.842], [6.215, 0.004, 7.854], [1.576, 2.68, 9.56], [6.171, 5.387, 9.552], [3.108, 0.063, 9.586], [4.66, 2.693, 9.595], [0.02, 5.348, 9.616], [-1.536, 2.684, 9.714], [3.115, 5.367, 9.781], [-4.644, 8.072, 9.798], [6.192, 0.013, 9.816], [-1.613, 4.553, 10.227], [-3.017, 7.141, 10.246], [1.531, 4.407, 10.256], [3.113, 1.85, 10.226], [-0.094, 7.13, 10.249], [0.076, 1.837, 10.309], [4.722, 4.429, 10.313], [6.175, 1.866, 10.345], [3.101, 7.17, 10.504], [-1.576, 6.35, 12.292], [6.375, 3.925, 12.453], [-0.6, 3.865, 12.506], [1.471, 2.729, 12.622], [4.342, 2.64, 12.627], [2.912, 0.57, 12.625], [5.389, 6.331, 12.708], [2.965, 4.707, 12.71], [0.635, 6.912, 12.82], [3.043, 7.08, 13.224], [6.493, 1.47, 13.245], [-0.152, 0.997, 13.248], [-1.722, 5.439, 14.367], [5.221, 3.924, 14.467], [0.904, 3.963, 14.57], [2.99, 2.28, 14.584], [1.648, 6.58, 15.262], [4.393, 6.592, 15.268], [7.686, 0.649, 15.487], [-1.647, 2.995, 15.93], [5.276, 1.021, 15.891], [-0.221, 5.057, 16.299], [6.186, 5.069, 16.296], [0.715, 1.057, 15.977], [-1.67, 7.141, 16.448], [2.998, 1.421, 16.794], [1.604, 3.596, 17.079], [4.416, 3.576, 17.029], [7.663, 0.055, 17.761], [5.277, 6.358, 17.964], [0.724, 6.362, 17.932], [-1.663, 4.696, 18.192], [1.636, 0.916, 18.773], [4.403, 0.951, 18.746], [3.02, 3.141, 18.954], [2.992, 5.504, 19.386], [0.633, 3.448, 19.622], [4.43, 7.566, 19.742], [1.547, 7.572, 19.708], [5.392, 3.489, 19.577], [7.66, 1.585, 20.05], [-1.65, 4.044, 20.431], [-3.128, 6.164, 20.783], [-0.224, 6.176, 20.741], [3.024, 2.858, 21.244], [5.378, 0.72, 21.473], [0.644, 0.744, 21.453], [2.97, 6.972, 21.661]]}}], "run_times": ["structure search with the learned potential PET-MAD (225 atoms): 956 s on 16 vCPUs (Intel Xeon).", "r²SCAN relaxation in our DFT code (225 atoms): 278 s on 16 vCPUs (AMD EPYC).", "r²SCAN single point in our DFT code (225 atoms): 1,998 s on 16 vCPUs (AMD EPYC)."]}